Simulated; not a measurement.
{"formula": "Mg3Fe2O7", "space_group": "Cmc2_1", "property": "spontaneous polarisation and its reversal", "method": {"name": "r²SCAN+U (U = 2.5 eV on Fe), by the Berry phase along a path from a relaxed non-polar structure, at 0 K", "program": "The DFT code, with our own scripts for that structure, the path, the branch and the barrier", "known_error": "In our tests on 22 ferroelectric phases, the polarisation at 0 K was typically 28% from the one measured at finite temperature and usually too high, by half or more in all five with barriers under 5 meV per atom. At worst it was 6.6 times the measured one in SrBi₂Ta₂O₉ and 3.5 times in Sn₂P₂S₆, or 1.9 and 2.3 times other published values, which we took up only after seeing those misses. No measurement tests the barrier or the field."}, "notes": ["The polarisation is the change from the reference, a non-polar structure halfway to the reversed crystal, on the one branch that the Berry phase follows over 12 points of a path from there to the crystal, which are interpolated and not relaxed. It is the charge that this route carries, and one that moves other atoms, or turns whole molecules, can give another size or the opposite sign.", "The shifts of the crystal's sites run from the reference to the crystal, and are measured from the mean of the O atoms.", "The reference is the top of the path. Another route could be easier.", "References were sought only in the cell of the crystal's magnetic order. An antipolar order that needs a larger cell wasn't tried, and could lie far lower, even below the crystal.", "The remaining notes are on the crystal's structure and ground state.", "In our tests on oxides, the gap in r²SCAN with a U missed measured ones by 0.5 eV on average, and was about as often too wide as too narrow.", "r²SCAN+U can choose the wrong magnetic order, or give one to a crystal that really has none."], "caution": "Some of these results are doubtful; see the notes after them.", "structure": {"cell": {"a": 17.212, "b": 5.037, "c": 5.397}, "sites": [["Mg", "4a", 0, 0.2392, 0], ["Mg", "8b", 0.1912, 0.2436, 0.1574], ["Fe", "8b", 0.1047, 0.248, 0.579], ["O", "4a", 0, 0.378, 0.6278], ["O", "8b", 0.0783, 0.0613, 0.2384], ["O", "8b", 0.1324, 0.4535, 0.8868], ["O", "8b", 0.2056, 0.129, 0.528]], "relaxed_in": "r²SCAN+U (U = 2.5 eV on Fe)", "starting_structure": "a calculated one from the Alexandria database"}, "values": {"spontaneous_polarisation_μC_per_cm2": 60.5, "switching_barrier_upper_bound_meV_per_atom": 84.1, "polar_well_depth_upper_bound_meV_per_atom": null, "ideal_switching_field_upper_bound_MV_per_cm": null, "its_components_along_the_axes_μC_per_cm2": {"c": 60.5}, "quanta_between_branches_μC_per_cm2": {"c": 37.0}, "shifts_along_the_polarisation_Å": {"Mg1": -0.33, "Mg2": 0.51, "Fe": 0.09, "O1": 0.35, "O2": -0.4, "O3": 0.4, "O4": -0.18}, "reference_band_gap_eV": 0.49, "reference_energy_above_the_crystal_meV_per_atom": null, "reference_structure": {"space_group": "P2_1/m", "cell": {"a": 5.095, "b": 5.296, "c": 9.259, "beta": 105.43}, "sites": [["Mg", "2e", 0.0429, 0.25, 0.1133], ["Mg", "2e", 0.2967, 0.25, 0.5001], ["Mg", "2e", 0.438, 0.25, 0.889], ["Fe", "2e", 0.6466, 0.25, 0.2935], ["Fe", "2e", 0.8548, 0.25, 0.7059], ["O", "2e", 0.4204, 0.25, 0.0997], ["O", "2e", 0.8291, 0.25, 0.907], ["O", "2e", 0.8925, 0.25, 0.4902], ["O", "4f", 0.1452, 0.5034, 0.7731], ["O", "4f", 0.435, 0.0048, 0.3565]]}}, "ground_state": {"method": "r²SCAN+U", "program": "dft", "energy_above_hull_meV_per_atom": 103, "magnetic_order": "antiferromagnetic"}, "notes_on_the_results": {"notes": ["Those differ slightly, which adds to the error of any difference between the runs, and can by itself fail a check.", "Relaxed with its symmetry held, the reference came out 84.1 meV per atom above the crystal. It is given with its own axes, origin and order of sites.", "The ideal field, which is too unsure to be given as a value, came out as 35.7 MV/cm, from the path's steepest slope of the energy against the polarisation, with the whole crystal turning over at once. Real crystals switch at far lower fields, by moving the walls between domains, if they don't break down first.", "The path has a gap at every point that was calculated.", "Another reference, in space group Cmcm, lies 162 meV per atom above the crystal. It gives no polarisation, since it came out with no gap, or one under 0.15 eV, which in a magnet may be a failing of the calculation.", "With a U this crystal's electrons have several states, which weren't searched again in the reference. That could therefore lie lower, so its energy, the well's depth and the field aren't given as values. Where a reference slides back into the crystal, it is relaxed again from a symmetric filling of the orbitals, which can leave it tens of meV per atom too high."]}, "run_times": {"this_property": ["r²SCAN+U relaxation, 3 runs (48 atoms, spin-polarised): from 66 s (36 k-points, 9 steps) to 2.2 min (80 k-points, 2 steps) on 16 vCPUs (Intel Xeon), summing to 4.8 min.", "r²SCAN+U single point, 2 runs (48 atoms, spin-polarised): 1.8 min (80 k-points) and 3.2 min (192 k-points) on 16 vCPUs (Intel Xeon).", "r²SCAN+U single point with band energies, 3 runs (48 atoms, 80 k-points, spin-polarised): from 60 s (bands at 23 k-points) to 4.4 min (bands at 111 k-points) on 16 vCPUs, summing to 8.3 min.", "r²SCAN+U single point with Berry-phase polarisation, 10 runs (48 atoms, 45 k-points, spin-polarised): 3.5 to 8.6 min each on 16 vCPUs, summing to 65 min.", "r²SCAN+U single point with Berry-phase polarisation, 5 runs (48 atoms, 45 k-points, spin-polarised): 21 to 41 s each on 16 vCPUs, summing to 2.6 min.", "Together these used 23 vCPU-hours."]}}